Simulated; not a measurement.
{"formula": "Co13Ga3", "space_group": "Amm2", "property": "magnetic moments under pressure", "method": {"name": "r²SCAN, from cells of slightly less and more volume with the shape and atoms relaxed, at 0 K", "program": "dft", "known_error": "In our tests of r²SCAN on three strongly magnetic metals, the net moment's fall with pressure was within 12% of the measured one in two of them, but three times too small in YFe₂, and in 29 crystals whose d ln m/d ln V was 1 or more, another meta-GGA found no magnetic order in half, and typically differed by a factor of two in the rest."}, "notes": ["The remaining notes are on the crystal's structure and ground state.", "r²SCAN puts the magnetic metals Cr, Fe and Co too low in energy beside many of their compounds, so one that has been made can seem unstable, most of all where that element is among its competing phases.", "r²SCAN can give a metal moments that are too large, or that the real one lacks, and can choose the wrong order."], "structure": {"cell": {"a": 7.211, "b": 6.969, "c": 7.226}, "sites": [["Co", "2a", 0, 0, 0], ["Co", "2a", 0, 0, 0.4825], ["Co", "2b", 0.5, 0, -0.0007], ["Co", "4c", 0.2445, 0, 0.2344], ["Co", "4d", 0, 0.2475, 0.2408], ["Co", "4e", 0.5, 0.2454, 0.7353], ["Co", "8f", 0.2462, 0.2485, 0.4912], ["Ga", "2b", 0.5, 0, 0.4721], ["Ga", "4c", 0.2451, 0, 0.7475]], "relaxed_in": "r²SCAN", "starting_structure": "a calculated one from the Alexandria database"}, "values": {"log_moment_slope_with_log_volume": 0.51, "hydrostatic_bulk_modulus_GPa": 185}, "ground_state": {"method": "r²SCAN", "program": "dft", "energy_above_hull_meV_per_atom": 49, "magnetic_order": "ferromagnetic"}, "notes_on_the_results": {"notes": ["With 2% less and more volume (steps of 0.02 in ln V), and the shape and atoms relaxed, in the same magnetic order, the pressure changes by +3.88 and −3.52 GPa, which is a bulk modulus of 185 GPa. Each 1% of volume changes a by 0.34%, b by 0.32% and c by 0.34%.", "The integral of the spin density's size, which is 1.53 μB per atom, changes by −1.03% when squeezed and by +1.02% when stretched, so d ln m/d ln V is 0.51. The net moment changes by −0.190 and +0.190 μB per formula unit."]}, "run_times": {"this_property": ["r²SCAN relaxation in a fixed cell, 6 runs (16 atoms, 500 k-points, spin-polarised): from 67 s (2 steps) to 3.5 min (3 steps) on 16 vCPUs, summing to 10 min."]}}